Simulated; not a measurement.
{"formula": "Cs3KAg2H6", "space_group": "P-3m1", "property": "orbital make-up of the electronic states", "method": {"name": "r²SCAN+rVV10, with Löwdin's projections of the states", "program": "our DFT code", "known_error": "In our tests on 61 crystals, our DFT code and VASP agreed within 0.05 eV on a centre and 1 point on a share nine times in ten, but another choice of orbitals often changes a share by 10 to 60% of itself, and typically moves a centre by 0.1 eV, or by 0.3 for an early metal's d and 0.7 for a metal's p."}, "notes": ["Our DFT code projects the states on free atoms' orbitals, made orthogonal by Löwdin's method, and our own script averages over energy, so counts and shares are approximate.", "A shell's centre is the mean energy of the middle 80% of its filled states, over all its element's atoms, and its marks are the means around their 10% and 90% points. Its count includes its share of the bonds, so a formally empty shell has one too.", "Energies are from the valence-band top, and states are counted down to −12 eV, or −17 for Cs 5p and K 3p. A shell may have gaps between its marks, so its centre is a mean and needn't be a level. Weight in a distant band can pull a mark far out, and the centre too.", "The shares of the highest filled and the lowest empty state are means over any states that are degenerate with them. Those within 0.3 eV can differ, since a flatter band nearby can outweigh that state.", "The empty d shell of Cs isn't projected on, so the other atoms' shares take in part of that weight.", "These states are calculated without spin–orbit coupling, which would split Cs 5p.", "The remaining notes are on the crystal's structure and ground state.", "The gap in r²SCAN+rVV10 is typically 20 to 30% too narrow, by our tests."], "caution": "Some of these results are doubtful; see the notes after them.", "values": {"filled_shells": {"Cs 5p": {"electrons_per_atom": 6.0, "centre_eV": -8.55, "lower_mark_eV": -8.8, "upper_mark_eV": -8.3}, "K 3p": {"electrons_per_atom": 6.0, "centre_eV": -13.6, "lower_mark_eV": -13.6, "upper_mark_eV": -13.6}, "Ag 4d": {"electrons_per_atom": 9.9, "centre_eV": -3.31, "lower_mark_eV": -4.1, "upper_mark_eV": -1.4}, "H 1s": {"electrons_per_atom": 1.5, "centre_eV": -1.99, "lower_mark_eV": -4.2, "upper_mark_eV": -0.3}}, "shares_within_0.3_eV_of_the_valence_band_top_percent": {"H 1s": 66, "Ag 4d": 24, "the rest": 10}, "shares_within_0.3_eV_of_the_conduction_band_bottom_percent": {"H 1s": 9, "Ag 4d": 1, "the rest": 90}, "shares_of_the_highest_filled_state_percent": {"H 1s": 70, "Ag 4d": 23, "the rest": 7}, "shares_of_the_lowest_empty_state_percent": {"H 1s": 12, "the rest": 88}}, "structure": {"cell": {"a": 6.695, "c": 7.516}, "sites": [["Cs", "1a", 0, 0, 0], ["Cs", "2d", "1/3", "2/3", 0.2759], ["K", "1b", 0, 0, 0.5], ["Ag", "2d", "1/3", "2/3", 0.7287], ["H", "6i", 0.1809, 0.8191, 0.7227]], "relaxed_in": "r²SCAN+rVV10", "starting_structure": "a calculated one from the Alexandria database"}, "ground_state": {"method": "r²SCAN+rVV10", "program": "our DFT code", "energy_above_hull_meV_per_atom": 21, "magnetic_order": "none"}, "notes_on_the_results": {"notes": ["The highest energy at which Cs 5p holds most of the states is −8.26 eV, and the next band begins 3.65 eV above that. The highest energy at which K 3p holds most of the states is −13.56 eV, and the next band begins 4.65 eV above that.", "The rest of the states lies in shells that aren't named, such as most elements' outer s, or in no orbital, as between the atoms. At the conduction-band bottom it is so large that the named shells are a poor description. Most metals' empty p shells aren't projected on, so their neighbours' counts and shares take in part of that weight."]}, "run_times": {"this_property": ["Our DFT code, r²SCAN+rVV10 single point with density of states (12 atoms, 100 k-points, 800-point k-mesh for the density of states): 18 s on 16 vCPUs (Intel Xeon)."]}}